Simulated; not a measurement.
{"material": "amorphous As₂₀In₁₈Se₆₂", "family": "infrared chalcogenide glasses", "design": {"base": "Se", "second": "As", "second_percent": 20, "third": "In", "third_percent": 18, "fourth": null, "fourth_percent": 0}, "nominal_atomic_percent": {"As": 20.0, "In": 18.0, "Se": 62.0}, "method": "One cell of this glass. A learned potential (a NEP) made a melt of about 100 atoms at 1400 K. The DFT code then cooled it on r²SCAN+rVV10's own forces, from 1200 to 300 K at 14 K/ps under 0.3 GPa, at Γ, with large-core PAW datasets, a cutoff of 300 eV, a smearing of 0.15 eV, steps of 10 fs and a loose convergence of the electrons. It then relaxed the atoms and the volume at 0 K, with its usual datasets. One cell's values scatter about the glass's. The load was chosen to bring six trial glasses near their measured densities when a learned potential cooled them. So fast a quench leaves more disorder than a real glass has, and the composition may really crystallise or unmix. The DFT code calculated the cells in r²SCAN+rVV10 at Γ, without spin. A cell counts as relaxed if no force is over 0.15 eV/Å. A learned potential proposes how the ions follow a strain or a field, and directions in which it slides are pinned. That can leave one cell's modulus a fifth too high. The moduli are Voigt's averages, an upper bound. Neighbours are counted within 0.4 Å of the sum of their covalent radii but not across four-membered rings, and their means are over the atoms. The mean bond length averages each kind of bond's median. The formation energy is from the elements' crystals, in the same build and at the same cutoff but on their own k-meshes, with no correction. The electrons' responses are plain r²SCAN's. ε∞ and the Born charges are by perturbation theory, on a shifted 2×2×2 mesh. The spectrum is the DFT code's, of independent electrons on a 2×2×2 mesh, with the empty bands raised by HSE06's shift. Tauc's line is fitted where α is 100,000 to 400,000 per cm. The index is at 1550 nm, from that spectrum alone. The index leaves out the defects' absorption, below the Tauc gap or under 0.25 eV in r²SCAN. From that cut up to the foot of the range of Tauc's fit, or to 0.2 eV above the cut if that is higher, ε₂ is capped by a curve of Tauc's form, (1 − cut/E)², which is scaled to meet the spectrum there, so that ε₂ falls to zero with no step. That shape is a choice. The cut, and the share of ε₂ that the cap keeps, are the whole glass's. A nearly gapless cell's index can be a fifth from the others'. In plain r²SCAN this cell's gap is 1.11 eV at Γ, but 1.04 eV on the spectrum's mesh, so a gap at Γ overstates its band gap.", "check_against_measurements": "None of these values has been checked against measurements.", "atoms_in_the_cell": {"As": 20, "In": 18, "Se": 62}, "density_g_per_cm3": 4.815, "youngs_modulus_gpa": null, "mean_coordination": 2.94, "mean_bond_length_angstrom": 2.549, "formation_energy_ev_per_atom": -0.269, "static_dielectric_constant": 13.714, "refractive_index": 2.742, "tauc_gap_ev": 1.637, "bulk_modulus_gpa": null, "shear_modulus_gpa": null, "electronic_dielectric_constant": 7.839, "hse06_gap_between_levels_at_gamma_ev": 1.575, "failures": [], "structure_relaxed_by_dft": {"cubic_cell_side_angstrom": 14.289, "positions_angstrom": {"As": [[10.26, 7.419, 9.152], [7.933, 12.118, 5.677], [6.561, 7.528, 8.402], [1.494, 7.287, 6.819], [3.161, 3.229, 9.793], [1.414, 1.441, 10.01], [1.061, 1.909, 0.126], [12.98, 2.184, 2.624], [12.525, 12.145, 9.419], [5.786, 8.723, 12.098], [13.966, 7.809, 9.848], [1.45, 11.331, 4.169], [4.695, 8.369, 9.858], [12.131, 5.212, 6.935], [5.018, 12.276, 10.481], [10.101, 11.062, 12.314], [10.913, 1.675, 9.919], [12.531, 12.355, 3.353], [6.773, 12.856, 7.728], [2.221, 1.2, 6.372]], "In": [[11.917, 6.828, 13.664], [8.204, 6.01, 0.982], [12.342, 14.267, 13.092], [6.899, 9.609, 2.686], [6.826, 2.651, 3.109], [3.554, 11.27, 13.72], [10.313, 9.767, 1.433], [5.466, 2.18, 6.933], [4.173, 9.305, 5.203], [5.972, 2.946, 11.91], [10.315, 3.223, 13.869], [9.162, 3.634, 6.366], [6.36, 13.413, 1.33], [13.851, 10.399, 12.401], [8.654, 0.459, 12.544], [1.259, 4.963, 3.123], [4.236, 6.626, 1.77], [0.588, 8.565, 1.634]], "Se": [[6.182, 5.203, 8.878], [6.771, 4.012, 5.497], [10.187, 4.968, 8.567], [8.802, 7.819, 2.732], [1.73, 6.298, 0.906], [12.658, 4.645, 2.491], [4.871, 10.529, 8.8], [8.981, 3.767, 2.041], [12.608, 1.515, 4.87], [7.586, 0.937, 8.112], [3.527, 3.3, 12.775], [3.59, 8.747, 13.09], [6.287, 11.084, 12.154], [1.158, 9.772, 10.075], [8.204, 8.002, 10.112], [10.253, 0.649, 0.325], [6.232, 0.173, 13.191], [7.853, 11.23, 0.977], [4.964, 1.664, 9.772], [3.965, 4.884, 3.774], [4.403, 3.075, 2.255], [12.31, 2.34, 11.792], [0.936, 10.748, 0.317], [9.577, 1.112, 6.87], [10.116, 13.758, 10.636], [10.838, 4.945, 4.961], [4.334, 9.118, 2.557], [9.682, 5.7, 13.053], [5.882, 5.932, 14.27], [6.866, 9.911, 5.323], [0.859, 8.977, 4.167], [13.858, 12.912, 11.251], [12.337, 7.881, 1.694], [3.066, 3.365, 7.24], [1.26, 6.165, 9.044], [3.268, 1.229, 13.941], [2.901, 12.507, 11.513], [0.491, 5.441, 5.587], [14.164, 2.665, 8.602], [12.387, 7.632, 6.643], [0.11, 14.062, 0.431], [9.754, 8.863, 13.16], [11.105, 14.138, 4.158], [7.459, 0.206, 3.37], [10.8, 10.802, 3.811], [4.291, 0.43, 5.437], [3.932, 12.631, 1.569], [11.59, 10.174, 10.566], [12.654, 0.911, 8.342], [13.878, 12.31, 5.349], [14.075, 7.558, 12.306], [0.01, 10.887, 8.316], [8.54, 2.891, 11.652], [2.216, 14.169, 8.405], [12.865, 4.253, 0.134], [8.851, 11.73, 7.847], [11.778, 11.563, 13.971], [3.858, 7.009, 6.396], [1.158, 2.273, 2.661], [2.8, 11.24, 6.142], [10.195, 8.379, 6.985], [5.655, 5.491, 11.166]]}}, "notes_on_the_results": {"why_null": "Values of youngs_modulus_gpa, bulk_modulus_gpa and shear_modulus_gpa that aren't known to be sound are left out."}, "run_times": ["melt and quench on a learned NEP in LAMMPS, and an anneal on PET-MAD-S 1.6, of which only 4 hot melts are used here, 6 runs (100 atoms): 1,077 to 1,555 s each on 4 vCPUs (AMD EPYC).", "r²SCAN+rVV10 dynamics in the DFT code, for one of a quench's four stages, 16 runs (100 atoms): 161 to 326 s each on one H100.", "r²SCAN+rVV10 relaxation, 4 runs (100 atoms): 87 to 115 s each on 8 vCPUs (AMD EPYC).", "r²SCAN optical spectrum and HSE06 levels in the DFT code, 4 runs (100 atoms): 130 to 312 s each on 16 vCPUs (AMD EPYC, Intel Xeon).", "r²SCAN+rVV10 elastic constants in the DFT code, with the ions' moves proposed by the learned potential PET-MAD-S 1.6, 4 runs (100 atoms): 164 to 298 s each on 16 vCPUs (AMD EPYC).", "r²SCAN response to a field in the DFT code, 4 runs (100 atoms): 20 to 25 s each on one H100.", "r²SCAN+rVV10 force constants in the DFT code, along moves proposed by the learned potential PET-MAD-S 1.6, 4 runs (100 atoms): 117 to 260 s each on 16 vCPUs (AMD EPYC, Intel Xeon)."]}